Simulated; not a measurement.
{"formula": "InGa2Sn", "space_group": "P4/mmm", "property": "plasma frequency and Fermi velocity", "method": {"name": "r²SCAN", "program": "The DFT code and BoltzTraP2 26.3.1", "known_error": "In our tests on 28 metals, its plasma frequencies missed the measured ones by 13% in the median and were mostly too high, most of all in the magnets Fe and FeSn, at 1.7 and 2.6 times the measured."}, "notes": ["BoltzTraP2 interpolated the bands from 528 irreducible k-points. The sums over the Fermi surface are at 300 K, without spin–orbit coupling. The plasma frequency is Drude's, unscreened. All electrons are taken to have one mean free path λ, which isn't calculated. Correlations that make electrons heavier are left out.", "The remaining notes are on the crystal's structure and ground state.", "r²SCAN puts grey tin, the reference for Sn, about 0.1 eV per atom too far below white tin, the metal (against the real difference in Mehl et al., arXiv:2010.07168). So a metal's formation energy can be about 0.1 eV too high for each Sn atom, as our fit to measured intermetallics also finds, with a wide scatter. That changes its energy above the hull only where elemental Sn is a competing phase."], "values": {"plasma_frequency_eV": 10.4, "rms_fermi_velocity_1e5_m_per_s": 14.8, "resistivity_times_mean_free_path_1e-16_ohm_m2": 7.1, "lowest_plasma_frequency_eV": 10.37, "highest_plasma_frequency_eV": 10.44, "resistivity_times_mean_free_path_along_best_axis_1e-16_ohm_m2": 7.09, "resistivity_times_mean_free_path_along_worst_axis_1e-16_ohm_m2": 7.12}, "structure": {"cell": {"a": 4.69, "c": 4.09}, "sites": [["In", "1a", 0, 0, 0], ["Ga", "2e", 0, 0.5, 0.5], ["Sn", "1c", 0.5, 0.5, 0]], "relaxed_in": "r²SCAN", "starting_structure": "a calculated one from the Alexandria database"}, "ground_state": {"method": "r²SCAN", "program": "dft", "energy_above_hull_meV_per_atom": 161, "magnetic_order": "none"}, "notes_on_the_results": {"notes": ["The plasma frequency is 10.37 eV in the ab plane and 10.44 along c, with a root mean square of 10.40. On their own k-mesh, these sums have 0.42 states per eV and atom at the Fermi level.", "The resistivity times λ is 7.09 × 10⁻¹⁶ Ω m² in the ab plane and 7.12 along c, with a harmonic mean of 7.10."]}, "run_times": {"this_property": ["r²SCAN single point with band energies, 5 runs (4 atoms, 490 k-points): from 6 s (bands at 90 k-points) to 13 s (bands at 320 k-points) on 4 vCPUs (AMD EPYC), summing to 52 s.", "BoltzTraP2, band interpolation and Boltzmann transport, 3 runs (4 atoms, 5 bands): from 11 s (528 irreducible k-points) to 13 s (216 irreducible k-points) on 4 vCPUs (AMD EPYC), summing to 36 s.", "Together these used 5.9 vCPU-minutes."]}}